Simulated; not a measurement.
{"formula": "Y2Ru3Ga", "space_group": "R-3m", "property": "electric field gradients and quadrupole couplings", "method": {"name": "r²SCAN", "program": "dft", "known_error": "In our tests on 74 crystals, none a known magnet or with a U, 83 quadrupole couplings lay typically 10% from the measured ones, but small ones can be far off, and in four salts with nearly degenerate d orbitals Fe's Mössbauer splittings were mostly 1.6 to 3 times too large."}, "notes": ["The gradients are for atoms at rest. Vzz is the tensor's principal value of largest size. A coupling is the size of eQVzz/h, for the isotope's tabulated quadrupole moment Q (Stone, IAEA, INDC(NDS)-0833, 2021).", "The gradients are those of the magnetic state, whose order, uneven filling of the orbitals or slight distortion can give a site a gradient or an asymmetry that the structure's symmetry forbids. Where it makes a site's atoms differ, the largest is given. An NQR line leaves out the hyperfine field of that order, which would split it.", "The remaining notes are on the crystal's structure and ground state.", "r²SCAN can give a metal moments that are too large, or that the real one lacks, and can choose the wrong order."], "caution": "Some of these results are doubtful; see the notes after them.", "values": {"sites": {"Y": {"Vzz_1e21_V_per_m2": -1.24, "asymmetry": 0.0}, "Ru": {"Vzz_1e21_V_per_m2": -6.11, "asymmetry": 0.92, "isotope": "101Ru", "quadrupole_coupling_size_MHz": 68.0, "highest_NQR_line_MHz": 18.2}, "Ga": {"Vzz_1e21_V_per_m2": -7.23, "asymmetry": 0.0, "Vzz_axis": "along c", "isotope": "69Ga", "quadrupole_coupling_size_MHz": 29.9, "highest_NQR_line_MHz": 15.0}}}, "structure": {"cell": {"a": 5.404, "c": 12.753}, "sites": [["Y", "6c", 0, 0, 0.3759], ["Ru", "9d", 0.5, 0, 0.5], ["Ga", "3a", 0, 0, 0]], "relaxed_in": "r²SCAN", "starting_structure": "a calculated one from the Alexandria database"}, "ground_state": {"method": "r²SCAN", "program": "dft", "energy_above_hull_meV_per_atom": 2, "magnetic_order": "ferromagnetic", "kind_of_order_is_decided_in_this_method": false}, "notes_on_the_results": {"notes": ["By Löwdin's projections, Ga's p orbital along the axis of Vzz holds 0.90 electrons, and the two across it 0.81 each on average. These counts move charge from anions to cations, so they compare only between sites with like neighbours, and to about 0.03 electron. In our tests an imbalance of under 0.2 electron followed the gradient poorly.", "At Y and Ru, a coarser mesh of k-points may change the gradient by up to a quarter, or by 0.04 × 10²¹ V/m² where it is small.", "Where the asymmetry is near 1, Vzz's sign and axis say little.", "The remaining notes are on the crystal's structure and ground state.", "The magnetic order is undecided, since the lowest states are too close to rank with confidence.", "The ground state leaves out spin–orbit coupling, which is strong on Ru, and can change or remove the moments, and with them the order and any gap."]}, "run_times": {"this_property": ["r²SCAN single point with electric field gradients, 2 runs (6 atoms, spin-polarised): 29 s (12×12×12 k-mesh) and 64 s (16×16×16 k-mesh) on 16 vCPUs (AMD EPYC).", "r²SCAN single point (6 atoms, 1,024 k-points, spin-polarised): 62 s on 4 vCPUs (AMD EPYC).", "Together these used 29 vCPU-minutes."]}}